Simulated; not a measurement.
{"formula": "BaAl4O7", "space_group": "Pnma", "property": "refractive index and optical absorption", "method": {"name": "r²SCAN by independent particles, moved to HSE06's gap, without excitons, local fields, phonons or spin–orbit coupling", "program": "dft", "known_error": "In our tests on 54 crystals with direct gaps over 1.2 eV, it missed the refractive index measured below the gap by 3% on average, while Abbe numbers were about a quarter too high, and absorption near the edge was often only half the measured."}, "notes": ["The onsets share the error of HSE06's gap. In our tests on 19 crystals other than halides to which it gave over 6 eV, HSE06 missed the measured gap, mostly an edge of absorption, by 0.65 eV on average, and was usually too narrow.", "The remaining notes are on the crystal's structure and ground state.", "The gap in r²SCAN is typically 20 to 30% too narrow, by our tests."], "caution": "The crystal's structure or ground state is in some doubt; see the notes after the results.", "structure": {"cell": {"a": 10.263, "b": 12.891, "c": 4.898}, "sites": [["Ba", "4c", 0.1663, 0.25, 0.2266], ["Al", "8d", 0.0922, 0.6319, 0.2937], ["Al", "8d", 0.1569, 0.0016, 0.7997], ["O", "4c", 0.3384, 0.25, 0.7082], ["O", "8d", 0.0693, 0.1162, 0.8025], ["O", "8d", 0.1097, 0.6134, 0.6454], ["O", "8d", 0.1899, 0.5312, 0.1453]], "relaxed_in": "r²SCAN", "starting_structure": "a calculated one from the Materials Project"}, "values": {"refractive_index_at_long_wavelengths": 1.64, "electronic_permittivity": 2.69, "refractive_index_at_589_nm": 1.66, "birefringence_at_long_wavelengths": 0.002, "birefringence_at_589_nm": 0.002, "abbe_number": 59, "onset_of_direct_absorption_at_1_per_μm_eV": 6.55, "onset_above_band_gap_eV": 0.52, "onset_of_direct_absorption_at_10_per_μm_eV": 7.36, "direct_absorption_at_589_nm_per_μm": 0, "efficiency_of_an_ideal_solar_cell_0.5_μm_thick_by_direct_absorption_percent": 0.0}, "ground_state": {"method": "r²SCAN", "program": "dft", "energy_above_hull_meV_per_atom": 40, "magnetic_order": "none"}, "notes_on_the_results": {"notes": ["Every transition is moved up by 0.98 eV, which makes the least direct gap 6.14 eV, as in HSE06. The band gap in HSE06 is 6.03 eV, and without phonons nothing is absorbed between the two.", "The transition across r²SCAN's least direct gap, at Γ, is forbidden or nearly so: its Kane energy 2|p|²/m is under 0.01 eV. The first transition at that point whose mean Kane energy is 1 eV or more lies 0.30 eV higher.", "Direct absorption that is under 1 per μm, but can still matter in a thick piece, begins at the least direct gap of 6.14 eV.", "Some polarisation reaches 1 per μm at 6.45 eV, and at 6.68 eV all of them do, a spread of 0.22 eV. By axis, it is first reached at 6.68 eV along a, 6.61 eV along b and 6.45 eV along c.", "Up to 13 eV, the mean ε₂, smoothed, has peaks of 2.9 at 8.9 eV and 2.4 at 11.6 eV.", "The remaining notes are on the crystal's structure and ground state.", "The crystal's relaxation began in space group Pmc2_1 with 48 atoms in the primitive cell, and ended within 0.03 Å of the higher symmetry of space group Pnma.", "Another structure of this formula, one built by analogy with a form of SrAl₄O₇, in space group C2/c, lies 23 meV per atom below the crystal."]}, "run_times": {"this_property": ["HSE06 single point with band energies (48 atoms, 8 k-points, bands at 1 k-point): 2.8 min on 32 vCPUs (Intel Xeon).", "r²SCAN single point with independent-particle optics, 2 runs (48 atoms, 36 k-points): 25 s (1 k-point for the optics, 109 empty bands) and 23 min (160 empty bands) on 16 vCPUs (Intel Xeon).", "Together these used 7.8 vCPU-hours."]}}